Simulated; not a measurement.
{"formula": "Ti2Pt9Cu", "space_group": "P4/mmm", "property": "orbital make-up of the electronic states", "method": {"name": "r²SCAN, with Löwdin's projections of the states", "program": "our DFT code", "known_error": "In our tests on 61 crystals, our DFT code and VASP agreed within 0.05 eV on a centre and 1 point on a share nine times in ten, but another choice of orbitals often changes a share by 10 to 60% of itself, and typically moves a centre by 0.1 eV, or by 0.3 for an early metal's d and 0.7 for a metal's p."}, "notes": ["Our DFT code projects the states on free atoms' orbitals, made orthogonal by Löwdin's method, and our own script averages over energy, so counts and shares are approximate.", "A shell's centre is the mean energy of the middle 80% of its filled states, over all its element's atoms, and its marks are the means around their 10% and 90% points. Its count includes its share of the bonds, so a formally empty shell has one too.", "Energies are from the Fermi level, and states are counted down to −12 eV, or −17 for Ti 3d. A shell may have gaps between its marks, so its centre is a mean and needn't be a level. Weight in a distant band can pull a mark far out, and the centre too.", "Densities of states are of both spins, and are converged to about 5%, except beside narrow peaks and in dips. Those at the Fermi level are averaged over about 0.1 eV, so beside a steep edge they take in its tail.", "The rest of the states lies in shells that aren't named, such as most elements' outer s, or in no orbital, as between the atoms. Most metals' empty p shells aren't projected on, so their neighbours' counts and shares take in part of that weight.", "These states are calculated without spin–orbit coupling, which would split Pt 5d."], "structure": {"cell": {"a": 3.904, "c": 11.676}, "sites": [["Ti", "2g", 0, 0, 0.3253], ["Pt", "1c", 0.5, 0.5, 0], ["Pt", "2e", 0, 0.5, 0.5], ["Pt", "2h", 0.5, 0.5, 0.3338], ["Pt", "4i", 0, 0.5, 0.1675], ["Cu", "1a", 0, 0, 0]], "relaxed_in": "r²SCAN", "starting_structure": "a calculated one from the Alexandria database"}, "values": {"filled_shells": {"Ti 3d": {"electrons_per_atom": 2.8, "centre_eV": -3.08, "lower_mark_eV": -6.2, "upper_mark_eV": -0.6}, "Pt 5d": {"electrons_per_atom": 8.9, "centre_eV": -3.72, "lower_mark_eV": -6.1, "upper_mark_eV": -1.1}, "Cu 3d": {"electrons_per_atom": 9.7, "centre_eV": -2.07, "lower_mark_eV": -3.9, "upper_mark_eV": -0.9}}, "states_at_the_fermi_level_per_eV_per_atom": 0.82, "mean_states_per_eV_per_atom_in_ranges_from_the_fermi_level": {"−1.5 to 0 eV": 0.94, "−0.3 to 0 eV": 0.84, "0 to 0.3 eV": 0.59, "0 to 1.5 eV": 0.76}, "shares_at_the_fermi_level_percent": {"Pt 5d": 74, "Ti 3d": 10, "Cu 3d": 5, "the rest": 10}, "states_at_the_fermi_level_per_eV_per_atom_of_its_element": {"Ti 3d": 0.5, "Pt 5d": 0.81, "Cu 3d": 0.54}}, "ground_state": {"method": "r²SCAN", "program": "our DFT code", "energy_above_hull_meV_per_atom": 0, "magnetic_order": "none"}, "notes_on_the_results": {"notes": ["Within 1.5 eV of the Fermi level the density of states, per eV and atom and averaged over about 0.1 eV, is highest (1.71) at +1.15 eV. Within 1.5 eV of the Fermi level it is lowest (0.089) at +0.60 eV."]}, "run_times": {"this_property": ["Our DFT code, r²SCAN single point with density of states (12 atoms, 243 k-points, 1,734-point k-mesh for the density of states): 26 s on 16 vCPUs (AMD EPYC)."]}}